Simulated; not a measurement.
{"formula": "Hg2P2O7·2H2O", "space_group": "P-1", "property": "electric field gradients and quadrupole couplings", "method": {"name": "r²SCAN", "program": "dft", "known_error": "These runs use's own PAW data, which differ from the ground state's."}, "notes": ["The gradients are for atoms at rest. Vzz is the tensor's principal value of largest size. A coupling is the size of eQVzz/h, for the isotope's tabulated quadrupole moment Q (Stone, IAEA, INDC(NDS)-0833, 2021). A site's number counts its element's sites in the structure's order.", "Spin–orbit coupling is left out, which can move the gradients at and beside Hg. In our tests it moved some heavy elements' by next to nothing, and Bi's in Bi₂Se₃ by over half.", "Our tests had no ²H. Where water or a CH₃, NH₃ or NH₄ group turns, a measured coupling is an average, and can be far smaller.", "The remaining notes are on the crystal's structure and ground state.", "The gap in r²SCAN is typically 20 to 30% too narrow, by our tests."], "caution": "Some of these results are doubtful; see the notes after them.", "values": {"sites": {"Hg1": {"Vzz_1e21_V_per_m2": -24.3, "asymmetry": 0.4, "Vzz_axis": "towards a neighbouring O", "isotope": "201Hg", "quadrupole_coupling_size_MHz": 227, "highest_NQR_line_MHz": 117}, "Hg2": {"Vzz_1e21_V_per_m2": -29.0, "asymmetry": 0.1, "Vzz_axis": "towards a neighbouring O", "isotope": "201Hg", "quadrupole_coupling_size_MHz": 272, "highest_NQR_line_MHz": 136}, "H1": {"Vzz_1e21_V_per_m2": 3.31, "asymmetry": 0.1, "isotope": "2H", "quadrupole_coupling_size_MHz": 0.229, "highest_NQR_line_MHz": 0.177}, "H2": {"Vzz_1e21_V_per_m2": 3.33, "asymmetry": 0.11, "isotope": "2H", "quadrupole_coupling_size_MHz": 0.23, "highest_NQR_line_MHz": 0.179}, "H3": {"Vzz_1e21_V_per_m2": 2.86, "asymmetry": 0.11, "isotope": "2H", "quadrupole_coupling_size_MHz": 0.198, "highest_NQR_line_MHz": 0.153}, "H4": {"Vzz_1e21_V_per_m2": 3.33, "asymmetry": 0.11, "isotope": "2H", "quadrupole_coupling_size_MHz": 0.23, "highest_NQR_line_MHz": 0.179}, "P1": {"Vzz_1e21_V_per_m2": 5.67, "asymmetry": 0.23}, "P2": {"Vzz_1e21_V_per_m2": 5.34, "asymmetry": 0.42}, "O1": {"Vzz_1e21_V_per_m2": 9.1, "asymmetry": 0.79, "isotope": "17O", "quadrupole_coupling_size_MHz": 5.64, "highest_NQR_line_MHz": 1.54}, "O2": {"Vzz_1e21_V_per_m2": -11.2, "asymmetry": 1.0, "isotope": "17O", "quadrupole_coupling_size_MHz": 6.94, "highest_NQR_line_MHz": 1.84}, "O3": {"Vzz_1e21_V_per_m2": -8.7, "asymmetry": 0.92, "isotope": "17O", "quadrupole_coupling_size_MHz": 5.38, "highest_NQR_line_MHz": 1.44}, "O4": {"Vzz_1e21_V_per_m2": 10.1, "asymmetry": 0.6, "isotope": "17O", "quadrupole_coupling_size_MHz": 6.27, "highest_NQR_line_MHz": 1.77}, "O5": {"Vzz_1e21_V_per_m2": 12.4, "asymmetry": 0.59, "isotope": "17O", "quadrupole_coupling_size_MHz": 7.7, "highest_NQR_line_MHz": 2.18}, "O6": {"Vzz_1e21_V_per_m2": 10.1, "asymmetry": 0.96, "isotope": "17O", "quadrupole_coupling_size_MHz": 6.27, "highest_NQR_line_MHz": 1.67}, "O7": {"Vzz_1e21_V_per_m2": 8.61, "asymmetry": 0.67, "isotope": "17O", "quadrupole_coupling_size_MHz": 5.33, "highest_NQR_line_MHz": 1.49}, "O8": {"Vzz_1e21_V_per_m2": 7.63, "asymmetry": 0.76, "isotope": "17O", "quadrupole_coupling_size_MHz": 4.72, "highest_NQR_line_MHz": 1.3}, "O9": {"Vzz_1e21_V_per_m2": 7.97, "asymmetry": 0.66, "isotope": "17O", "quadrupole_coupling_size_MHz": 4.94, "highest_NQR_line_MHz": 1.38}}}, "structure": {"cell": {"a": 6.949, "b": 7.444, "c": 7.968, "alpha": 84.65, "beta": 75.13, "gamma": 72.69}, "sites": [["Hg", "2i", 0.1938, 0.2275, 0.0246], ["Hg", "2i", 0.2571, 0.6398, 0.255], ["H", "2i", 0.1737, 0.279, 0.5143], ["H", "2i", 0.189, 0.1088, 0.6444], ["H", "2i", 0.2051, 0.0384, 0.3721], ["H", "2i", 0.4246, 0.9646, 0.2493], ["P", "2i", 0.2244, 0.5351, 0.6875], ["P", "2i", 0.3306, 0.7965, 0.86], ["O", "2i", 0.0072, 0.4321, 0.2269], ["O", "2i", 0.1171, 0.1725, 0.555], ["O", "2i", 0.1622, 0.7646, 0.018], ["O", "2i", 0.2718, 0.4866, 0.4975], ["O", "2i", 0.2746, 0.7331, 0.694], ["O", "2i", 0.2783, 0.9738, 0.2605], ["O", "2i", 0.3109, 0.0068, 0.8211], ["O", "2i", 0.3613, 0.3874, 0.7841], ["O", "2i", 0.4526, 0.315, 0.1316]], "relaxed_in": "r²SCAN", "starting_structure": "a measured one from the Crystallography Open Database"}, "ground_state": {"method": "r²SCAN", "program": "dft", "energy_above_hull_meV_per_atom": 5, "magnetic_order": "none"}, "notes_on_the_results": {"notes": ["We haven't compared a gradient at Hg1 and Hg2 with measurement, so the known error doesn't cover it.", "Where the asymmetry is near 1, Vzz's sign and axis say little."]}, "run_times": {"this_property": ["r²SCAN single point with electric field gradients (34 atoms, 120 k-points): 67 s on 4 vCPUs (Intel Xeon)."]}}